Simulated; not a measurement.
{"formula": "La3CuSiSe7", "space_group": "P6_3", "property": "Seebeck coefficient against doping and temperature", "of": {"carriers": "electrons"}, "method": {"name": "Boltzmann equation at a constant relaxation time, on r²SCAN's bands with spin–orbit coupling and without rVV10", "program": "The DFT code and BoltzTraP2 26.3.1", "known_error": "In our only tests with gaps over 1 eV in r²SCAN, on three oxides and TiCoSb, whose gaps reach 2.2 eV, it fell short of all 14 measured coefficients, typically by a third. Our checks add no k-points between the lines that a note describes, so a value can occasionally be off by several times what they show, above all where many bands cross near an edge, as in a supercell."}, "notes": ["Each mass is that of one parabolic band with as many electrons and the same conductivity or Seebeck coefficient.", "The values without an axis are for grains of all orientations side by side.", "While one sign of carrier conducts, the coefficient depends on how the relaxation time changes with energy, and not on its length. The second set of values has scattering in proportion to the density of states, which in doped crystals missed measurements by more, nearly always falling short, and sometimes had the wrong sign.", "The highest power factor is sought among the dopings of 10¹⁷ to 10²¹ per cm³ that give the coefficient the carriers' own sign, and leave the Fermi level within 0.5 eV of the gap.", "Doping only moves the Fermi level in the static crystal's bands, which is crude at 10²¹ per cm³. Phonon drag and polarons are left out, and whether the crystal can be so doped or so heated isn't calculated.", "The remaining notes are on the crystal's structure and ground state.", "r²SCAN+rVV10 puts Cu's and Ag's filled d levels too high, so such a compound's gap is typically 0.6 to 1.1 eV too narrow, and can close."], "structure": {"cell": {"a": 10.713, "c": 6.099}, "sites": [["La", "6c", 0.1281, 0.3565, 0], ["Cu", "2a", 0, 0, 0.4748], ["Si", "2b", "1/3", "2/3", 0.5874], ["Se", "2b", "1/3", "2/3", 0.2191], ["Se", "6c", 0.0899, 0.2516, 0.4855], ["Se", "6c", 0.1079, 0.5837, 0.7292]], "relaxed_in": "r²SCAN+rVV10", "starting_structure": "a calculated one from the Materials Project"}, "values": {"net_doping_per_cm3": [1e+18, 1e+19, 1e+20, 1e+21], "seebeck_coefficient_microvolt_per_K": {"300 K": [-520, -324, -143, -19], "600 K": [-597, -399, -205, -39], "900 K": [-636, -438, -242, -63]}, "seebeck_coefficient_with_scattering_by_density_of_states_microvolt_per_K": {"300 K": [-469, -274, -107, -15], "600 K": [-565, -368, -182, -17], "900 K": [-612, -414, -220, -30]}, "seebeck_coefficient_by_axis_microvolt_per_K": {"a": {"300 K": [-510, -314, -132, -5], "600 K": [-584, -386, -191, -21], "900 K": [-620, -422, -225, -44]}, "c": {"300 K": [-534, -338, -156, -27], "600 K": [-613, -415, -220, -51], "900 K": [-652, -454, -257, -75]}}, "conductivity_over_relaxation_time_1e18_per_ohm_m_s": {"300 K": [0.033, 0.32, 3.0, 19], "600 K": [0.028, 0.27, 2.6, 18], "900 K": [0.024, 0.24, 2.3, 16]}, "conductivity_over_relaxation_time_by_axis_1e18_per_ohm_m_s": {"a": {"300 K": [0.029, 0.28, 2.5, 11], "600 K": [0.022, 0.22, 2.0, 11], "900 K": [0.018, 0.18, 1.7, 9.5]}, "c": {"300 K": [0.04, 0.4, 4.0, 34], "600 K": [0.039, 0.39, 3.8, 33], "900 K": [0.036, 0.36, 3.5, 29]}}, "undoped_seebeck_coefficient_microvolt_per_K": {"900 K": -485}, "undoped_seebeck_coefficient_with_scattering_by_density_of_states_microvolt_per_K": {"900 K": -698}, "undoped_seebeck_coefficient_by_axis_microvolt_per_K": {"a": {"900 K": -256}, "c": {"900 K": -796}}, "undoped_conductivity_over_relaxation_time_1e18_per_ohm_m_s": {"900 K": 0.00015}, "undoped_conductivity_over_relaxation_time_by_axis_1e18_per_ohm_m_s": {"a": {"900 K": 0.00013}, "c": {"900 K": 0.00019}}, "undoped_carriers_of_each_sign_per_cm3": {"900 K": 4600000000000000.0}, "fermi_level_above_the_conduction_band_bottom_eV": {"300 K": [-0.09, -0.03, 0.05, 0.29], "600 K": [-0.24, -0.12, 0.01, 0.28], "900 K": [-0.41, -0.23, -0.04, 0.25]}, "conductivity_mass_in_electron_masses": {"300 K": [0.87, 0.87, 0.94, 1.5], "600 K": [1.0, 1.0, 1.1, 1.6], "900 K": [1.2, 1.2, 1.2, 1.8]}, "seebeck_mass_in_electron_masses": {"300 K": [1.2, 1.2, 1.2, 0.62], "600 K": [1.1, 1.1, 1.1, 0.66], "900 K": [1.0, 1.0, 0.98, 0.71]}, "highest_power_factor_over_relaxation_time_1e10_W_per_m_K2_s": {"300 K": 6.1, "600 K": 11, "900 K": 15}, "doping_at_that_power_factor_per_cm3": {"300 K": 9e+19, "600 K": 1e+20, "900 K": 2e+20}, "seebeck_coefficient_at_that_power_factor_microvolt_per_K": {"300 K": -154, "600 K": -174, "900 K": -181}, "gap_of_these_bands_eV": 1.71}, "ground_state": {"method": "r²SCAN+rVV10", "program": "dft", "energy_above_hull_meV_per_atom": 0, "magnetic_order": "none"}, "notes_on_the_results": {"notes": ["The bands have a gap of 1.71 eV, against a gap of 1.79 eV without spin–orbit coupling. r²SCAN puts empty f bands too low and filled ones too high, so these results would be unreliable if the narrow f bands of La lay near a band edge, which this calculation doesn't tell.", "Within 0.3 eV of their bottom, the conduction bands have minima at K (2 valleys). Valleys with a barrier of under 15 meV between them count as one. Where two bands cross, the interpolation can make the crossing look like a valley.", "The sums count the calculated bands' states within 1.2 eV of the band edges, with BoltzTraP2's limit on the Fermi function's argument (fd._FD_XMAX) set to 60. For the second set, our script finds the mean squared velocity at each energy in bins of 0.005 meV, on up to eight randomly shifted k-meshes.", "BoltzTraP2 interpolated the bands from 190 k-points that symmetry leaves distinct, and misses further points near the edges by about 1 meV. The crystal's lattice planes lie up to 9.3 Å apart, so each k-point near a band edge was put on a line of 16 across the zone, at right angles to those planes. As a check, the sums were repeated with lines of half as many, with other random shifts. That changes the given tables of Seebeck coefficients and conductivities by 1% or less, with a coefficient's size taken as at least 86 μV/K and at most 500.", "The undoped values hang on the gap, and the coefficient above all on the assumption that electrons and holes have the same relaxation time. At 900 K they hold only for a perfect crystal, since a real one's defects can outnumber so few carriers. At 300 and 600 K so few carriers cross the gap that they aren't given."]}, "run_times": {"this_property": ["r²SCAN single point (24 atoms, 36 k-points): 43 s on 4 vCPUs (AMD EPYC).", "r²SCAN single point (24 atoms, 96 k-points): 17 s on 16 vCPUs (AMD EPYC).", "r²SCAN single point with band energies, 2 runs (24 atoms, 36 k-points): 35 s (bands at 37 k-points) and 36 s (bands at 27 k-points) on 16 vCPUs (AMD EPYC).", "r²SCAN+SOC single point with band energies, 3 runs (24 atoms, 36 k-points): from 78 s (bands at 3 k-points) to 7.9 min (bands at 77 k-points) on 16 vCPUs (Intel Xeon), summing to 11 min.", "r²SCAN+SOC single point with band energies, 2 runs (24 atoms, 36 k-points, bands at 68 k-points): 6.4 to 11 min each on 16 vCPUs (Intel Xeon).", "BoltzTraP2, band interpolation and Boltzmann transport, 2 runs (24 atoms, 66 bands): 39 s (190 irreducible k-points) and 40 s (86 irreducible k-points) on 4 vCPUs (AMD EPYC).", "BoltzTraP2, band interpolation and search for valleys (24 atoms, 66 bands, 60 irreducible k-points): 2 s on 4 vCPUs (AMD EPYC).", "Together these used 8.1 vCPU-hours."]}}